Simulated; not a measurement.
{"series": "interstitial O beside site 189 in a stack of amorphous HfO₂ on amorphous SiO₂, and in stacks of the same bonding, by the share of Zr among Hf and Zr", "what_changes": "the share of Zr among Hf and Zr", "about": "These values are gathered from the members' own records, and the series may have further members that aren't given here. A pair of members is compared in the methods that have both. The methods disagree on it if two put it in opposite orders, each by more than any stated margin, and it's otherwise too close to tell if one is within that margin. Signs are counted likewise. A percentage is null where the mean size is within the margin. Agreement between methods doesn't show that they're right.", "quantities": [{"quantity": "the formation energy of charge +1, in eV, with atoms exchanged with their elements and the Fermi level at the valence edge that each member names"}, {"quantity": "the formation energy of charge +2, in eV, with atoms exchanged with their elements and the Fermi level at the valence edge that each member names"}, {"quantity": "the formation energy of charge 0, in eV, with atoms exchanged with their elements"}, {"quantity": "the formation energy of charge −1, in eV, with atoms exchanged with their elements and the Fermi level at the valence edge that each member names"}, {"quantity": "the formation energy of charge −2, in eV, with atoms exchanged with their elements and the Fermi level at the valence edge that each member names"}, {"quantity": "the level +1/0, in eV over the valence edge that each member names", "methods_and_checks": ["Plane-wave PAW DFT, with waves that fade out about a cutoff of 510 eV and end at 561, the one k-point (¼, ¼, ¼) and 0.01 eV of Gaussian smearing. The meta-GGA r²SCAN and the screened hybrid HSE06 each relaxed all the atoms, at a fixed lattice. Each cell is a periodic stack of 200 to 350 atoms or so, and a charge's images are corrected for in a model of layered dielectrics. Each charge has the lowest form that a search found near that site with the charge kept at the defect. Where a level lies outside the stack's gap, one of its charges is only metastable, and may lie several eV over a form that gives its carrier to the bands. A layer's band edges are calculated apart, in the same functional on a k-mesh, and lined up by the potential at its inner atoms. They are the bulk material's, and lack a thin layer's confinement, though a monolayer's are those of the lone sheet. A crystal's have r²SCAN's shift from spin–orbit coupling, which nothing else has, and a glass's lie in the tails of its bands. Against 10 measured levels of dangling bonds at Si and SiC under SiO₂, HSE06 was 0.58 eV off on average (28% of the gap). That failed our check, as it did no better between like cases than predicting no change. On Si its +1/0 levels were on average 0.31 eV too low (28%), and its 0/−1 levels 0.13 eV too high (12%). On SiC those of a C adatom over a second-layer C, which may not be the measured centre, were 2.01 eV too high (62%). Against 46 measured levels of main-group defects in bulk crystals, placed in the middle of such stacks' channels, HSE06 gave a value for 43, and was 0.13 eV off on average (7% of the gap). That missed our marks, but beat predicting no change between like cases. Against 24 measured levels of transition metals placed likewise, HSE06 was 0.18 eV off on average (13% of the gap). That passed our check. Against 9 measured levels in insulators, which are less surely assigned, HSE06 gave a value for 7, and was 0.54 eV off on average (8% of the insulator's calculated gap), mostly too low. That missed our marks, but beat predicting no change between like cases. Against 36 measured valence offsets at insulators, HSE06 was 0.73 eV off on average (36% of their size), mostly too low. That missed our marks, but beat predicting no change between like cases. HSE06's isotropic hyperfine couplings were a median of 22% from 9 measured ones. That missed our marks, but beat predicting no change between like cases."], "members": [{"member": "0%: interstitial O, in charge +1, 4.4 Å into the amorphous HfO₂ from interface 1, amorphous HfO₂ under amorphous SiO₂; in charge 0, 5.3 Å into the amorphous HfO₂ from interface 1, amorphous HfO₂ under amorphous SiO₂ (started beside O189), from the valence edge of amorphous HfO₂", "note": "In HSE06 these two charges are never the lowest together. In HSE06's charge 0 and −2 the added atom has pushed one of the stack's own over 2 Å away. The place given is the added atom's, and the trap may lie several Å from it. A cell of twice the area moves HSE06's energy of charge 0 by -0.17 eV, so the values aren't converged to better than that. In a cell of twice the area, charge 0 relaxed to other bonds, which is part of its change there.", "HSE06": 0.94, "HISS": 1.41, "TASK": 0.34, "r²SCAN": 0.2}, {"member": "50%: interstitial O, in charge +1, 4.4 Å into the amorphous Hf₀.₅Zr₀.₅O₂ from interface 1, amorphous Hf₀.₅Zr₀.₅O₂ under amorphous SiO₂; in charge 0, 5.8 Å into the amorphous Hf₀.₅Zr₀.₅O₂ from interface 2, amorphous Hf₀.₅Zr₀.₅O₂ over amorphous SiO₂ (started beside O189), from the valence edge of amorphous Hf₀.₅Zr₀.₅O₂", "note": "In HSE06 these two charges are never the lowest together. In HSE06's charge −2 the added atom has pushed one of the stack's own over 2 Å away. The place given is the added atom's, and the trap may lie several Å from it. A cell of twice the area moves HSE06's energy of charge −2 by +0.15 eV, so the values aren't converged to better than that.", "HSE06": 0.92, "HISS": 1.35, "TASK": 0.81, "r²SCAN": 0.3}, {"member": "100%: interstitial O, in charge +1, 4.5 Å into the amorphous ZrO₂ from interface 1, amorphous ZrO₂ under amorphous SiO₂; in charge 0, 0.8 Å into the amorphous ZrO₂ from interface 1, amorphous ZrO₂ under amorphous SiO₂ (started beside O189), from the valence edge of amorphous ZrO₂", "note": "In HSE06 these two charges are never the lowest together. In charge −2 the atoms ended in different forms in HSE06 and r²SCAN, so part of their difference is one of structure. In HSE06's charge 0 the added atom has displaced one of the stack's own, which leaves O47 as the interstitial. In HSE06's charge −2 the added atom has pushed one of the stack's own over 2 Å away. The place given is the added atom's, and the trap may lie several Å from it. A cell of twice the area moves HSE06's energy of charge +2 by +0.17 eV, so the values aren't converged to better than that. In HSE06's charge −1 and −2 the atoms that have moved or rebonded reach nearly or right across the cell, so that form may need its own periodic images. "}]}, {"quantity": "the level +2/+1, in eV over the valence edge that each member names", "methods_and_checks": ["Plane-wave PAW DFT, with waves that fade out about a cutoff of 510 eV and end at 561, the one k-point (¼, ¼, ¼) and 0.01 eV of Gaussian smearing. The meta-GGA r²SCAN and the screened hybrid HSE06 each relaxed all the atoms, at a fixed lattice. Each cell is a periodic stack of 200 to 350 atoms or so, and a charge's images are corrected for in a model of layered dielectrics. Each charge has the lowest form that a search found near that site with the charge kept at the defect. Where a level lies outside the stack's gap, one of its charges is only metastable, and may lie several eV over a form that gives its carrier to the bands. A layer's band edges are calculated apart, in the same functional on a k-mesh, and lined up by the potential at its inner atoms. They are the bulk material's, and lack a thin layer's confinement, though a monolayer's are those of the lone sheet. A crystal's have r²SCAN's shift from spin–orbit coupling, which nothing else has, and a glass's lie in the tails of its bands. Against 10 measured levels of dangling bonds at Si and SiC under SiO₂, HSE06 was 0.58 eV off on average (28% of the gap). That failed our check, as it did no better between like cases than predicting no change. On Si its +1/0 levels were on average 0.31 eV too low (28%), and its 0/−1 levels 0.13 eV too high (12%). On SiC those of a C adatom over a second-layer C, which may not be the measured centre, were 2.01 eV too high (62%). Against 46 measured levels of main-group defects in bulk crystals, placed in the middle of such stacks' channels, HSE06 gave a value for 43, and was 0.13 eV off on average (7% of the gap). That missed our marks, but beat predicting no change between like cases. Against 24 measured levels of transition metals placed likewise, HSE06 was 0.18 eV off on average (13% of the gap). That passed our check. Against 9 measured levels in insulators, which are less surely assigned, HSE06 gave a value for 7, and was 0.54 eV off on average (8% of the insulator's calculated gap), mostly too low. That missed our marks, but beat predicting no change between like cases. Against 36 measured valence offsets at insulators, HSE06 was 0.73 eV off on average (36% of their size), mostly too low. That missed our marks, but beat predicting no change between like cases. HSE06's isotropic hyperfine couplings were a median of 22% from 9 measured ones. That missed our marks, but beat predicting no change between like cases."], "members": [{"member": "0%: interstitial O, in charge +2, 5.0 Å into the amorphous HfO₂ from interface 1, amorphous HfO₂ under amorphous SiO₂; in charge +1, 4.4 Å into the amorphous HfO₂ from interface 1, amorphous HfO₂ under amorphous SiO₂ (started beside O189), from the valence edge of amorphous HfO₂", "note": "In HSE06 these two charges are never the lowest together. In HSE06's charge 0 and −2 the added atom has pushed one of the stack's own over 2 Å away. The place given is the added atom's, and the trap may lie several Å from it. A cell of twice the area moves HSE06's energy of charge 0 by -0.17 eV, so the values aren't converged to better than that. In a cell of twice the area, charge 0 relaxed to other bonds, which is part of its change there.", "TASK": 0.24}, {"member": "50%: interstitial O, in charge +2, 5.1 Å into the amorphous Hf₀.₅Zr₀.₅O₂ from interface 1, amorphous Hf₀.₅Zr₀.₅O₂ under amorphous SiO₂; in charge +1, 4.4 Å into the amorphous Hf₀.₅Zr₀.₅O₂ from interface 1, amorphous Hf₀.₅Zr₀.₅O₂ under amorphous SiO₂ (started beside O189), from the valence edge of amorphous Hf₀.₅Zr₀.₅O₂", "note": "In HSE06 these two charges are never the lowest together. In HSE06's charge −2 the added atom has pushed one of the stack's own over 2 Å away. The place given is the added atom's, and the trap may lie several Å from it. A cell of twice the area moves HSE06's energy of charge −2 by +0.15 eV, so the values aren't converged to better than that.", "HSE06": 1.44, "HISS": 1.95, "TASK": 0.32, "r²SCAN": 0.56}, {"member": "100%: interstitial O, in charge +2, 4.0 Å into the amorphous ZrO₂ from interface 1, amorphous ZrO₂ under amorphous SiO₂; in charge +1, 4.5 Å into the amorphous ZrO₂ from interface 1, amorphous ZrO₂ under amorphous SiO₂ (started beside O189), from the valence edge of amorphous ZrO₂", "note": "In HSE06 these two charges are never the lowest together. In charge −2 the atoms ended in different forms in HSE06 and r²SCAN, so part of their difference is one of structure. In HSE06's charge 0 the added atom has displaced one of the stack's own, which leaves O47 as the interstitial. In HSE06's charge −2 the added atom has pushed one of the stack's own over 2 Å away. The place given is the added atom's, and the trap may lie several Å from it. A cell of twice the area moves HSE06's energy of charge +2 by +0.17 eV, so the values aren't converged to better than that. In HSE06's charge −1 and −2 the atoms that have moved or rebonded reach nearly or right across the cell, so that form may need its own periodic images. "}]}, {"quantity": "the level +2/0, in eV over the valence edge that each member names", "methods_and_checks": ["Plane-wave PAW DFT, with waves that fade out about a cutoff of 510 eV and end at 561, the one k-point (¼, ¼, ¼) and 0.01 eV of Gaussian smearing. The meta-GGA r²SCAN and the screened hybrid HSE06 each relaxed all the atoms, at a fixed lattice. Each cell is a periodic stack of 200 to 350 atoms or so, and a charge's images are corrected for in a model of layered dielectrics. Each charge has the lowest form that a search found near that site with the charge kept at the defect. Where a level lies outside the stack's gap, one of its charges is only metastable, and may lie several eV over a form that gives its carrier to the bands. A layer's band edges are calculated apart, in the same functional on a k-mesh, and lined up by the potential at its inner atoms. They are the bulk material's, and lack a thin layer's confinement, though a monolayer's are those of the lone sheet. A crystal's have r²SCAN's shift from spin–orbit coupling, which nothing else has, and a glass's lie in the tails of its bands. Against 10 measured levels of dangling bonds at Si and SiC under SiO₂, HSE06 was 0.58 eV off on average (28% of the gap). That failed our check, as it did no better between like cases than predicting no change. On Si its +1/0 levels were on average 0.31 eV too low (28%), and its 0/−1 levels 0.13 eV too high (12%). On SiC those of a C adatom over a second-layer C, which may not be the measured centre, were 2.01 eV too high (62%). Against 46 measured levels of main-group defects in bulk crystals, placed in the middle of such stacks' channels, HSE06 gave a value for 43, and was 0.13 eV off on average (7% of the gap). That missed our marks, but beat predicting no change between like cases. Against 24 measured levels of transition metals placed likewise, HSE06 was 0.18 eV off on average (13% of the gap). That passed our check. Against 9 measured levels in insulators, which are less surely assigned, HSE06 gave a value for 7, and was 0.54 eV off on average (8% of the insulator's calculated gap), mostly too low. That missed our marks, but beat predicting no change between like cases. Against 36 measured valence offsets at insulators, HSE06 was 0.73 eV off on average (36% of their size), mostly too low. That missed our marks, but beat predicting no change between like cases. HSE06's isotropic hyperfine couplings were a median of 22% from 9 measured ones. That missed our marks, but beat predicting no change between like cases."], "members": [{"member": "0%: interstitial O, in charge +2, 5.0 Å into the amorphous HfO₂ from interface 1, amorphous HfO₂ under amorphous SiO₂; in charge 0, 5.3 Å into the amorphous HfO₂ from interface 1, amorphous HfO₂ under amorphous SiO₂ (started beside O189), from the valence edge of amorphous HfO₂", "note": "In HSE06's charge 0 and −2 the added atom has pushed one of the stack's own over 2 Å away. The place given is the added atom's, and the trap may lie several Å from it. A cell of twice the area moves HSE06's energy of charge 0 by -0.17 eV, so the values aren't converged to better than that. In a cell of twice the area, charge 0 relaxed to other bonds, which is part of its change there.", "HSE06": 1.19, "HISS": 1.69, "TASK": 0.29, "r²SCAN": 0.36}, {"member": "50%: interstitial O, in charge +2, 5.1 Å into the amorphous Hf₀.₅Zr₀.₅O₂ from interface 1, amorphous Hf₀.₅Zr₀.₅O₂ under amorphous SiO₂; in charge 0, 5.8 Å into the amorphous Hf₀.₅Zr₀.₅O₂ from interface 2, amorphous Hf₀.₅Zr₀.₅O₂ over amorphous SiO₂ (started beside O189), from the valence edge of amorphous Hf₀.₅Zr₀.₅O₂", "note": "In HSE06's charge −2 the added atom has pushed one of the stack's own over 2 Å away. The place given is the added atom's, and the trap may lie several Å from it. A cell of twice the area moves HSE06's energy of charge −2 by +0.15 eV, so the values aren't converged to better than that.", "HSE06": 1.18, "HISS": 1.65, "TASK": 0.56}, {"member": "100%: interstitial O, in charge +2, 4.0 Å into the amorphous ZrO₂ from interface 1, amorphous ZrO₂ under amorphous SiO₂; in charge 0, 0.8 Å into the amorphous ZrO₂ from interface 1, amorphous ZrO₂ under amorphous SiO₂ (started beside O189), from the valence edge of amorphous ZrO₂", "note": "In charge −2 the atoms ended in different forms in HSE06 and r²SCAN, so part of their difference is one of structure. In HSE06's charge 0 the added atom has displaced one of the stack's own, which leaves O47 as the interstitial. In HSE06's charge −2 the added atom has pushed one of the stack's own over 2 Å away. The place given is the added atom's, and the trap may lie several Å from it. A cell of twice the area moves HSE06's energy of charge +2 by +0.17 eV, so the values aren't converged to better than that. In HSE06's charge −1 and −2 the atoms that have moved or rebonded reach nearly or right across the cell, so that form may need its own periodic images. ", "HSE06": 1.33, "HISS": 1.82}]}, {"quantity": "the level 0/−1, in eV over the valence edge that each member names", "methods_and_checks": ["Plane-wave PAW DFT, with waves that fade out about a cutoff of 510 eV and end at 561, the one k-point (¼, ¼, ¼) and 0.01 eV of Gaussian smearing. The meta-GGA r²SCAN and the screened hybrid HSE06 each relaxed all the atoms, at a fixed lattice. Each cell is a periodic stack of 200 to 350 atoms or so, and a charge's images are corrected for in a model of layered dielectrics. Each charge has the lowest form that a search found near that site with the charge kept at the defect. Where a level lies outside the stack's gap, one of its charges is only metastable, and may lie several eV over a form that gives its carrier to the bands. A layer's band edges are calculated apart, in the same functional on a k-mesh, and lined up by the potential at its inner atoms. They are the bulk material's, and lack a thin layer's confinement, though a monolayer's are those of the lone sheet. A crystal's have r²SCAN's shift from spin–orbit coupling, which nothing else has, and a glass's lie in the tails of its bands. Against 10 measured levels of dangling bonds at Si and SiC under SiO₂, HSE06 was 0.58 eV off on average (28% of the gap). That failed our check, as it did no better between like cases than predicting no change. On Si its +1/0 levels were on average 0.31 eV too low (28%), and its 0/−1 levels 0.13 eV too high (12%). On SiC those of a C adatom over a second-layer C, which may not be the measured centre, were 2.01 eV too high (62%). Against 46 measured levels of main-group defects in bulk crystals, placed in the middle of such stacks' channels, HSE06 gave a value for 43, and was 0.13 eV off on average (7% of the gap). That missed our marks, but beat predicting no change between like cases. Against 24 measured levels of transition metals placed likewise, HSE06 was 0.18 eV off on average (13% of the gap). That passed our check. Against 9 measured levels in insulators, which are less surely assigned, HSE06 gave a value for 7, and was 0.54 eV off on average (8% of the insulator's calculated gap), mostly too low. That missed our marks, but beat predicting no change between like cases. Against 36 measured valence offsets at insulators, HSE06 was 0.73 eV off on average (36% of their size), mostly too low. That missed our marks, but beat predicting no change between like cases. HSE06's isotropic hyperfine couplings were a median of 22% from 9 measured ones. That missed our marks, but beat predicting no change between like cases."], "members": [{"member": "0%: interstitial O, in charge 0, 5.3 Å into the amorphous HfO₂ from interface 1, amorphous HfO₂ under amorphous SiO₂; in charge −1, 5.3 Å into the amorphous HfO₂ from interface 1, amorphous HfO₂ under amorphous SiO₂ (started beside O189), from the valence edge of amorphous HfO₂", "note": "In HSE06 these two charges are never the lowest together. In HSE06's charge 0 and −2 the added atom has pushed one of the stack's own over 2 Å away. The place given is the added atom's, and the trap may lie several Å from it. A cell of twice the area moves HSE06's energy of charge 0 by -0.17 eV, so the values aren't converged to better than that. In a cell of twice the area, charge 0 relaxed to other bonds, which is part of its change there.", "HSE06": 2.32, "HISS": 2.94, "TASK": 1.52, "r²SCAN": 1.37}, {"member": "50%: interstitial O, in charge 0, 5.8 Å into the amorphous Hf₀.₅Zr₀.₅O₂ from interface 2, amorphous Hf₀.₅Zr₀.₅O₂ over amorphous SiO₂; in charge −1, 5.3 Å into the amorphous Hf₀.₅Zr₀.₅O₂ from interface 1, amorphous Hf₀.₅Zr₀.₅O₂ under amorphous SiO₂ (started beside O189), from the valence edge of amorphous Hf₀.₅Zr₀.₅O₂", "note": "In HSE06 these two charges are never the lowest together. In HSE06's charge −2 the added atom has pushed one of the stack's own over 2 Å away. The place given is the added atom's, and the trap may lie several Å from it. A cell of twice the area moves HSE06's energy of charge −2 by +0.15 eV, so the values aren't converged to better than that.", "HSE06": 2.49, "HISS": 3.11, "TASK": 1.33, "r²SCAN": 1.46}, {"member": "100%: interstitial O, in charge 0, 0.8 Å into the amorphous ZrO₂ from interface 1, amorphous ZrO₂ under amorphous SiO₂; in charge −1, 5.4 Å into the amorphous ZrO₂ from interface 1, amorphous ZrO₂ under amorphous SiO₂ (started beside O189), from the valence edge of amorphous ZrO₂", "note": "In HSE06 these two charges are never the lowest together. In charge −2 the atoms ended in different forms in HSE06 and r²SCAN, so part of their difference is one of structure. In HSE06's charge 0 the added atom has displaced one of the stack's own, which leaves O47 as the interstitial. In HSE06's charge −2 the added atom has pushed one of the stack's own over 2 Å away. The place given is the added atom's, and the trap may lie several Å from it. A cell of twice the area moves HSE06's energy of charge +2 by +0.17 eV, so the values aren't converged to better than that. In HSE06's charge −1 and −2 the atoms that have moved or rebonded reach nearly or right across the cell, so that form may need its own periodic images. ", "HSE06": 2.26, "HISS": 2.83, "TASK": 1.66, "r²SCAN": 1.3}], "agreement": {"margin": 0.05, "HISS against HSE06": {"on_each_member's_sign": {"agree": 3, "disagree": 0}, "on_each_pair's_order": {"agree": 3, "disagree": 0}, "mean_difference": 0.603, "mean_absolute_difference_as_percent_of_the_mean_size": 25.6, "mean_absolute_difference_in_changes_between_members_as_percent_of_their_mean_size": 21.7}, "TASK against HSE06": {"on_each_member's_sign": {"agree": 3, "disagree": 0}, "on_each_pair's_order": {"agree": 0, "disagree": 3}, "mean_difference": -0.853, "mean_absolute_difference_as_percent_of_the_mean_size": 36.2, "mean_absolute_difference_in_changes_between_members_as_percent_of_their_mean_size": 243.5}, "r²SCAN against HSE06": {"on_each_member's_sign": {"agree": 3, "disagree": 0}, "on_each_pair's_order": {"agree": 3, "disagree": 0}, "mean_difference": -0.98, "mean_absolute_difference_as_percent_of_the_mean_size": 41.6, "mean_absolute_difference_in_changes_between_members_as_percent_of_their_mean_size": 34.8}}}, {"quantity": "the level 0/−2, in eV over the valence edge that each member names", "methods_and_checks": ["Plane-wave PAW DFT, with waves that fade out about a cutoff of 510 eV and end at 561, the one k-point (¼, ¼, ¼) and 0.01 eV of Gaussian smearing. The meta-GGA r²SCAN and the screened hybrid HSE06 each relaxed all the atoms, at a fixed lattice. Each cell is a periodic stack of 200 to 350 atoms or so, and a charge's images are corrected for in a model of layered dielectrics. Each charge has the lowest form that a search found near that site with the charge kept at the defect. Where a level lies outside the stack's gap, one of its charges is only metastable, and may lie several eV over a form that gives its carrier to the bands. A layer's band edges are calculated apart, in the same functional on a k-mesh, and lined up by the potential at its inner atoms. They are the bulk material's, and lack a thin layer's confinement, though a monolayer's are those of the lone sheet. A crystal's have r²SCAN's shift from spin–orbit coupling, which nothing else has, and a glass's lie in the tails of its bands. Against 10 measured levels of dangling bonds at Si and SiC under SiO₂, HSE06 was 0.58 eV off on average (28% of the gap). That failed our check, as it did no better between like cases than predicting no change. On Si its +1/0 levels were on average 0.31 eV too low (28%), and its 0/−1 levels 0.13 eV too high (12%). On SiC those of a C adatom over a second-layer C, which may not be the measured centre, were 2.01 eV too high (62%). Against 46 measured levels of main-group defects in bulk crystals, placed in the middle of such stacks' channels, HSE06 gave a value for 43, and was 0.13 eV off on average (7% of the gap). That missed our marks, but beat predicting no change between like cases. Against 24 measured levels of transition metals placed likewise, HSE06 was 0.18 eV off on average (13% of the gap). That passed our check. Against 9 measured levels in insulators, which are less surely assigned, HSE06 gave a value for 7, and was 0.54 eV off on average (8% of the insulator's calculated gap), mostly too low. That missed our marks, but beat predicting no change between like cases. Against 36 measured valence offsets at insulators, HSE06 was 0.73 eV off on average (36% of their size), mostly too low. That missed our marks, but beat predicting no change between like cases. HSE06's isotropic hyperfine couplings were a median of 22% from 9 measured ones. That missed our marks, but beat predicting no change between like cases."], "members": [{"member": "0%: interstitial O, in charge 0, 5.3 Å into the amorphous HfO₂ from interface 1, amorphous HfO₂ under amorphous SiO₂; in charge −2, 5.3 Å into the amorphous HfO₂ from interface 1, amorphous HfO₂ under amorphous SiO₂ (started beside O189), from the valence edge of amorphous HfO₂", "note": "In HSE06's charge 0 and −2 the added atom has pushed one of the stack's own over 2 Å away. The place given is the added atom's, and the trap may lie several Å from it. A cell of twice the area moves HSE06's energy of charge 0 by -0.17 eV, so the values aren't converged to better than that. In a cell of twice the area, charge 0 relaxed to other bonds, which is part of its change there.", "HSE06": 1.8, "HISS": 2.33, "TASK": 1.05, "r²SCAN": 0.98}, {"member": "50%: interstitial O, in charge 0, 5.8 Å into the amorphous Hf₀.₅Zr₀.₅O₂ from interface 2, amorphous Hf₀.₅Zr₀.₅O₂ over amorphous SiO₂; in charge −2, 5.3 Å into the amorphous Hf₀.₅Zr₀.₅O₂ from interface 1, amorphous Hf₀.₅Zr₀.₅O₂ under amorphous SiO₂ (started beside O189), from the valence edge of amorphous Hf₀.₅Zr₀.₅O₂", "note": "In HSE06's charge −2 the added atom has pushed one of the stack's own over 2 Å away. The place given is the added atom's, and the trap may lie several Å from it. A cell of twice the area moves HSE06's energy of charge −2 by +0.15 eV, so the values aren't converged to better than that.", "HSE06": 1.86, "HISS": 2.4, "TASK": 0.93, "r²SCAN": 1.03}, {"member": "100%: interstitial O, in charge 0, 0.8 Å into the amorphous ZrO₂ from interface 1, amorphous ZrO₂ under amorphous SiO₂; in charge −2, 5.3 Å into the amorphous ZrO₂ from interface 1, amorphous ZrO₂ under amorphous SiO₂ (started beside O189), from the valence edge of amorphous ZrO₂", "note": "In charge −2 the atoms ended in different forms in HSE06 and r²SCAN, so part of their difference is one of structure. In HSE06's charge 0 the added atom has displaced one of the stack's own, which leaves O47 as the interstitial. In HSE06's charge −2 the added atom has pushed one of the stack's own over 2 Å away. The place given is the added atom's, and the trap may lie several Å from it. A cell of twice the area moves HSE06's energy of charge +2 by +0.17 eV, so the values aren't converged to better than that. In HSE06's charge −1 and −2 the atoms that have moved or rebonded reach nearly or right across the cell, so that form may need its own periodic images. ", "HSE06": 1.71, "HISS": 2.23, "TASK": 1.07, "r²SCAN": 0.91}], "agreement": {"margin": 0.05, "HISS against HSE06": {"on_each_member's_sign": {"agree": 3, "disagree": 0}, "on_each_pair's_order": {"agree": 3, "disagree": 0}, "mean_absolute_difference_as_percent_of_the_mean_size": 29.6, "mean_absolute_difference_in_changes_between_members_as_percent_of_their_mean_size": 13.3}, "TASK against HSE06": {"on_each_member's_sign": {"agree": 3, "disagree": 0}, "on_each_pair's_order": {"agree": 0, "disagree": 2, "too_close_to_tell": 1}, "mean_difference": -0.773, "mean_absolute_difference_as_percent_of_the_mean_size": 43.2, "mean_absolute_difference_in_changes_between_members_as_percent_of_their_mean_size": 193.3}, "r²SCAN against HSE06": {"on_each_member's_sign": {"agree": 3, "disagree": 0}, "on_each_pair's_order": {"agree": 2, "disagree": 0, "too_close_to_tell": 1}, "mean_difference": -0.817, "mean_absolute_difference_as_percent_of_the_mean_size": 45.6, "mean_absolute_difference_in_changes_between_members_as_percent_of_their_mean_size": 20.0}}}, {"quantity": "the level −1/−2, in eV over the valence edge that each member names", "methods_and_checks": ["Plane-wave PAW DFT, with waves that fade out about a cutoff of 510 eV and end at 561, the one k-point (¼, ¼, ¼) and 0.01 eV of Gaussian smearing. The meta-GGA r²SCAN and the screened hybrid HSE06 each relaxed all the atoms, at a fixed lattice. Each cell is a periodic stack of 200 to 350 atoms or so, and a charge's images are corrected for in a model of layered dielectrics. Each charge has the lowest form that a search found near that site with the charge kept at the defect. Where a level lies outside the stack's gap, one of its charges is only metastable, and may lie several eV over a form that gives its carrier to the bands. A layer's band edges are calculated apart, in the same functional on a k-mesh, and lined up by the potential at its inner atoms. They are the bulk material's, and lack a thin layer's confinement, though a monolayer's are those of the lone sheet. A crystal's have r²SCAN's shift from spin–orbit coupling, which nothing else has, and a glass's lie in the tails of its bands. Against 10 measured levels of dangling bonds at Si and SiC under SiO₂, HSE06 was 0.58 eV off on average (28% of the gap). That failed our check, as it did no better between like cases than predicting no change. On Si its +1/0 levels were on average 0.31 eV too low (28%), and its 0/−1 levels 0.13 eV too high (12%). On SiC those of a C adatom over a second-layer C, which may not be the measured centre, were 2.01 eV too high (62%). Against 46 measured levels of main-group defects in bulk crystals, placed in the middle of such stacks' channels, HSE06 gave a value for 43, and was 0.13 eV off on average (7% of the gap). That missed our marks, but beat predicting no change between like cases. Against 24 measured levels of transition metals placed likewise, HSE06 was 0.18 eV off on average (13% of the gap). That passed our check. Against 9 measured levels in insulators, which are less surely assigned, HSE06 gave a value for 7, and was 0.54 eV off on average (8% of the insulator's calculated gap), mostly too low. That missed our marks, but beat predicting no change between like cases. Against 36 measured valence offsets at insulators, HSE06 was 0.73 eV off on average (36% of their size), mostly too low. That missed our marks, but beat predicting no change between like cases. HSE06's isotropic hyperfine couplings were a median of 22% from 9 measured ones. That missed our marks, but beat predicting no change between like cases."], "members": [{"member": "0%: interstitial O, in charge −1, 5.3 Å into the amorphous HfO₂ from interface 1, amorphous HfO₂ under amorphous SiO₂; in charge −2, 5.3 Å into the amorphous HfO₂ from interface 1, amorphous HfO₂ under amorphous SiO₂ (started beside O189), from the valence edge of amorphous HfO₂", "note": "In HSE06 these two charges are never the lowest together. In HSE06's charge 0 and −2 the added atom has pushed one of the stack's own over 2 Å away. The place given is the added atom's, and the trap may lie several Å from it. A cell of twice the area moves HSE06's energy of charge 0 by -0.17 eV, so the values aren't converged to better than that. In a cell of twice the area, charge 0 relaxed to other bonds, which is part of its change there.", "HSE06": 1.27, "HISS": 1.71, "TASK": 0.57, "r²SCAN": 0.6}, {"member": "50%: interstitial O, in charge −1, 5.3 Å into the amorphous Hf₀.₅Zr₀.₅O₂ from interface 1, amorphous Hf₀.₅Zr₀.₅O₂ under amorphous SiO₂; in charge −2, 5.3 Å into the amorphous Hf₀.₅Zr₀.₅O₂ from interface 1, amorphous Hf₀.₅Zr₀.₅O₂ under amorphous SiO₂ (started beside O189), from the valence edge of amorphous Hf₀.₅Zr₀.₅O₂", "note": "In HSE06 these two charges are never the lowest together. In HSE06's charge −2 the added atom has pushed one of the stack's own over 2 Å away. The place given is the added atom's, and the trap may lie several Å from it. A cell of twice the area moves HSE06's energy of charge −2 by +0.15 eV, so the values aren't converged to better than that.", "HSE06": 1.22, "HISS": 1.68, "r²SCAN": 0.59}, {"member": "100%: interstitial O, in charge −1, 5.4 Å into the amorphous ZrO₂ from interface 1, amorphous ZrO₂ under amorphous SiO₂; in charge −2, 5.3 Å into the amorphous ZrO₂ from interface 1, amorphous ZrO₂ under amorphous SiO₂ (started beside O189), from the valence edge of amorphous ZrO₂", "note": "In HSE06 these two charges are never the lowest together. In charge −2 the atoms ended in different forms in HSE06 and r²SCAN, so part of their difference is one of structure. In HSE06's charge 0 the added atom has displaced one of the stack's own, which leaves O47 as the interstitial. In HSE06's charge −2 the added atom has pushed one of the stack's own over 2 Å away. The place given is the added atom's, and the trap may lie several Å from it. A cell of twice the area moves HSE06's energy of charge +2 by +0.17 eV, so the values aren't converged to better than that. In HSE06's charge −1 and −2 the atoms that have moved or rebonded reach nearly or right across the cell, so that form may need its own periodic images. ", "HSE06": 1.17, "HISS": 1.63, "TASK": 0.48}]}]}